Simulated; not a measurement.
{"material": "amorphous SiO₂/largely crystalline HfO₂ with an oxide layer of 50% Ga and 50% Mo", "family": "dipole layers between amorphous silica and largely crystalline hafnia", "design": {"dopant": "Ga", "codopant": "Mo", "share": 50}, "added_cations_1e14_per_cm2": {"Ga": 3.63, "Mo": 3.63}, "method": "Learned potentials made this structure. NEP89 quenched the two films, and PET-MAD relaxed them, and then, with every mass set to 25 u, melted the middle of the stack at 5000 K, held it at 3200 K for 4.5 ps, cooled it to 1400 K in 9 ps and then to 100 K, and relaxed it. r²SCAN at 500 eV (PAW, Γ point, dipole correction) then relaxed it for up to 12 steps, towards 0.12 eV/Å. Atoms tagged 0 stayed where the potentials put them, and those tagged 2 moved as one body. The undoped stacks' and crystalline oxides' values were calculated beforehand in the DFT code, with the same PAW files. A threshold shift is the vacuum step of a blank, which is the same stack with a layer of HfO₂, less this stack's.", "check_against_measurements": "This method missed its check: for six elements, differences between mean shifts were 0.32 V off, where 0.25 was allowed and predicting no change gives 0.44. That supports a large change's direction, and not its size. The other quantities are unchecked. No measured shift was compared for Ga. No measured shift was compared for Mo.", "limits": "There is no silicon channel, gate metal or fixed charge, and the layer was put at the interface by hand. The potentials have no explicit long-range electrostatics. PET-MAD's energies favour large dipoles more than r²SCAN's do, so it probably exaggerates differences between layers. The slab's free faces can set its gap. The melt's height is fixed by an assumed volume for each oxide, which the added thickness mostly repeats.", "note": "This is one small glass. Its step scatters from glass to glass by 0.6 to 1.2 V, depending on the layer, so only the mean of many is a prediction. A state's shares are as the DFT code divides it among the atoms, and another division would give other shares.", "zero_of_the_shifts": "The blank only adds HfO₂ to HfO₂, which should shift nothing, yet its vacuum step lies 0.26 ± 0.05 V from that of the stack with no layer, for an unknown cause. So the zero of these shifts is unsure by about that much, and those from the blank were mostly more negative than the measured ones.", "threshold_shift_of_all_cells_V": {"mean": -0.004, "standard_error": 0.075, "cells": 128, "mean_from_the_stack_with_no_layer": 0.261}, "r2SCAN": {"vacuum_step_hafnia_less_silica_eV": -1.401, "slab_gap_eV": 2.241, "highest_filled_state_shares": {"Si": 0.0, "O": 0.94, "Hf": 0.05, "Ga": 0.0, "Mo": 0.0}, "lowest_empty_state_shares": {"Si": 0.0, "O": 0.37, "Hf": 0.04, "Ga": 0.01, "Mo": 0.57}, "threshold_shift_V": 0.134, "largest_force_left_eV_per_angstrom": 0.151, "dopants": {"Ga": {"effective_coordination_number": 3.62, "oxygen_bond_angstrom": 1.824, "share_of_its_oxygens_on_Si": 0.21, "share_of_its_oxygens_on_Hf": 0.57}, "Mo": {"effective_coordination_number": 4.3, "oxygen_bond_angstrom": 1.823, "share_of_its_oxygens_on_Si": 0.25, "share_of_its_oxygens_on_Hf": 0.55}}, "Si_O_Si_bridges": 44, "oxygens_on_one_Si": 8, "O_O_bonds": 0}, "structure_from_the_learned_potentials": {"cell_angstrom": [10.5, 10.5, 30.0], "elements": "Si O Si O O O O O O Si O O Si O O O Si O O O Si O O O Si O O O O O Si O Si Si Si Si Si Si O O O O O Si Si O O O Si O O Si O Si Si O O Si O Si O O O O Si O O O O O Si O O O O Hf O O O O Hf O O Hf O Hf Hf O O O O O Hf O Hf O Hf O Hf Hf Hf O Hf O Hf O Hf O Hf O O Hf O O Hf O Hf O O O O O O Hf Hf Hf Hf O O O O Hf O O O O O O O O O Hf O O O O O O O O Ga O O O Ga O Ga Mo O O O O O Mo O O Ga Mo Mo O", "tags": "11010110011110111000000011111010111100011100100100101001100110111001000112222112122212121111211211121212221122211211221112111221122222221111221211111111111111111111111111", "positions_angstrom": [[0.303, 5.476, 13.151], [5.608, 9.494, 18.527], [9.562, 9.841, 6.705], [7.016, 4.915, 12.048], [8.583, 8.67, 6.097], [2.129, 1.375, 18.931], [9.277, 3.847, 19.011], [3.155, 3.699, 8.26], [9.185, 4.072, 6.0], [2.934, 5.446, 11.726], [2.736, 0.591, 10.018], [0.242, 0.557, 10.855], [7.938, 8.197, 9.836], [2.905, 9.26, 7.992], [3.957, 8.808, 10.383], [5.678, 3.428, 10.157], [2.757, 9.528, 9.574], [1.441, 1.63, 7.696], [7.373, 2.01, 6.179], [2.531, 6.176, 7.71], [7.741, 3.559, 6.631], [5.068, 5.57, 7.99], [2.299, 7.861, 5.769], [6.284, 1.317, 8.451], [1.597, 1.459, 10.808], [1.339, 2.83, 9.993], [9.368, 8.937, 9.888], [1.365, 0.029, 13.933], [5.772, 6.584, 18.717], [8.574, 0.166, 7.722], [6.592, 8.475, 12.34], [7.752, 3.458, 8.287], [3.876, 8.122, 11.847], [6.84, 2.6, 9.322], [6.608, 3.369, 11.55], [4.657, 9.979, 13.994], [7.122, 0.737, 7.194], [2.515, 6.272, 6.092], [0.587, 4.054, 7.715], [3.608, 9.147, 13.064], [4.06, 4.776, 12.619], [3.318, 5.42, 10.138], [2.121, 0.061, 5.791], [1.067, 1.28, 6.127], [8.086, 6.144, 11.882], [4.037, 5.784, 5.615], [10.129, 0.573, 5.792], [1.401, 8.832, 10.109], [3.575, 5.255, 8.544], [0.416, 9.106, 7.216], [3.938, 0.933, 13.962], [7.108, 8.424, 6.796], [7.725, 7.413, 12.862], [5.492, 5.781, 6.429], [1.964, 9.177, 6.666], [7.021, 9.046, 10.881], [5.328, 7.473, 12.12], [1.657, 3.068, 8.432], [7.347, 8.009, 8.355], [2.371, 1.335, 13.78], [8.039, 6.667, 10.362], [6.373, 9.893, 6.636], [2.729, 7.035, 12.011], [1.488, 4.893, 12.229], [0.084, 9.438, 10.816], [0.985, 2.749, 5.418], [1.237, 5.369, 5.544], [7.709, 2.428, 10.742], [6.233, 7.219, 6.163], [6.572, 4.59, 6.103], [0.334, 4.105, 6.115], [9.533, 5.567, 12.173], [3.9, 3.715, 17.143], [2.352, 8.114, 22.762], [0.589, 3.18, 24.577], [4.101, 7.0, 23.049], [5.847, 5.593, 22.563], [7.412, 4.04, 20.711], [3.77, 1.517, 20.894], [7.605, 0.373, 24.514], [5.978, 10.476, 20.421], [4.097, 3.184, 24.576], [0.596, 0.371, 24.52], [4.095, 1.749, 23.051], [0.779, 0.217, 16.786], [0.601, 6.997, 23.055], [9.063, 5.172, 20.561], [7.593, 3.183, 24.573], [2.223, 3.9, 19.033], [4.279, 4.154, 20.376], [0.574, 1.51, 20.951], [6.076, 1.396, 15.593], [9.344, 4.333, 24.15], [4.1, 0.928, 17.416], [5.925, 5.409, 20.378], [2.34, 0.337, 22.565], [9.331, 0.012, 20.417], [7.496, 9.623, 16.296], [7.59, 2.606, 19.106], [2.343, 4.332, 24.15], [2.401, 0.009, 20.499], [5.845, 2.864, 22.755], [9.303, 0.114, 16.994], [4.094, 5.624, 24.517], [0.591, 1.746, 23.048], [4.107, 8.432, 24.577], [5.2, 5.262, 17.148], [0.532, 4.412, 20.802], [5.846, 4.334, 24.144], [7.601, 8.433, 24.575], [5.852, 8.117, 22.754], [4.32, 8.063, 19.056], [3.724, 6.794, 17.408], [9.344, 5.593, 22.57], [2.494, 5.199, 20.533], [2.001, 2.43, 14.882], [9.354, 9.585, 24.146], [9.355, 8.114, 22.762], [4.122, 6.703, 20.768], [9.605, 1.325, 18.797], [7.662, 9.472, 20.506], [0.606, 8.43, 24.582], [9.59, 6.761, 19.363], [3.953, 2.525, 18.995], [0.531, 2.837, 19.361], [7.596, 1.749, 23.044], [5.854, 9.582, 24.146], [7.567, 6.563, 20.987], [0.921, 7.284, 17.492], [5.848, 0.34, 22.563], [7.592, 5.625, 24.522], [7.601, 7.0, 23.05], [4.098, 0.373, 24.519], [2.342, 2.861, 22.765], [9.35, 0.34, 22.559], [2.337, 5.588, 22.567], [0.641, 3.391, 16.998], [9.65, 9.25, 18.531], [0.59, 9.34, 20.536], [4.178, 9.418, 20.672], [0.595, 5.622, 24.527], [2.352, 9.582, 24.151], [7.801, 1.475, 20.848], [9.343, 2.867, 22.757], [9.33, 1.686, 15.505], [6.125, 9.713, 13.279], [10.33, 4.287, 14.217], [2.03, 8.413, 15.264], [5.709, 5.182, 15.262], [5.746, 1.702, 19.407], [2.431, 0.155, 17.428], [6.038, 2.858, 12.954], [6.219, 4.082, 18.426], [4.834, 9.513, 15.548], [2.307, 6.888, 16.245], [1.515, 6.962, 20.201], [5.424, 4.412, 13.697], [6.033, 0.098, 16.658], [0.448, 6.901, 13.909], [2.105, 1.869, 12.277], [7.487, 1.1, 17.689], [8.489, 4.139, 16.352], [2.222, 5.345, 15.374], [9.834, 3.359, 15.709], [10.466, 8.913, 12.346], [2.517, 9.184, 18.673], [2.388, 3.718, 16.096], [0.383, 7.908, 19.043], [0.643, 8.815, 14.141], [9.829, 9.172, 15.176]]}, "structure_after_r2SCAN": {"cell_angstrom": [10.5, 10.5, 30.0], "elements": "Si O Si O O O O O O Si O O Si O O O Si O O O Si O O O Si O O O O O Si O Si Si Si Si Si Si O O O O O Si Si O O O Si O O Si O Si Si O O Si O Si O O O O Si O O O O O Si O O O O Hf O O O O Hf O O Hf O Hf Hf O O O O O Hf O Hf O Hf O Hf Hf Hf O Hf O Hf O Hf O Hf O O Hf O O Hf O Hf O O O O O O Hf Hf Hf Hf O O O O Hf O O O O O O O O O Hf O O O O O O O O Ga O O O Ga O Ga Mo O O O O O Mo O O Ga Mo Mo O", "tags": "11010110011110111000000011111010111100011100100100101001100110111001000112222112122212121111211211121212221122211211221112111221122222221111221211111111111111111111111111", "positions_angstrom": [[0.29, 5.275, 13.087], [5.523, 9.22, 18.401], [9.562, 9.841, 6.705], [6.992, 4.854, 12.033], [8.583, 8.67, 6.097], [2.131, 1.078, 18.852], [9.342, 3.56, 18.914], [3.155, 3.699, 8.26], [9.185, 4.072, 6.0], [2.944, 5.39, 11.713], [2.776, 0.509, 10.04], [0.279, 0.464, 10.851], [7.973, 8.142, 9.823], [2.905, 9.26, 7.992], [4.0, 8.673, 10.308], [5.681, 3.397, 10.145], [2.792, 9.457, 9.576], [1.441, 1.63, 7.696], [7.373, 2.01, 6.179], [2.531, 6.176, 7.71], [7.741, 3.559, 6.631], [5.068, 5.57, 7.99], [2.299, 7.861, 5.769], [6.284, 1.317, 8.451], [1.626, 1.385, 10.802], [1.365, 2.762, 9.99], [9.41, 8.867, 9.825], [1.401, -0.172, 13.84], [5.734, 6.327, 18.676], [8.574, 0.166, 7.722], [6.648, 8.405, 12.336], [7.752, 3.458, 8.287], [3.932, 8.037, 11.794], [6.849, 2.587, 9.312], [6.608, 3.3, 11.532], [4.696, 9.887, 13.942], [7.122, 0.737, 7.194], [2.515, 6.272, 6.092], [0.587, 4.054, 7.715], [3.669, 9.146, 12.925], [4.054, 4.692, 12.598], [3.343, 5.431, 10.13], [2.121, 0.061, 5.791], [1.067, 1.28, 6.127], [8.092, 6.059, 11.858], [4.037, 5.784, 5.615], [10.129, 0.573, 5.792], [1.446, 8.745, 10.11], [3.575, 5.255, 8.544], [0.416, 9.106, 7.216], [3.956, 0.83, 14.005], [7.108, 8.424, 6.796], [7.766, 7.325, 12.848], [5.492, 5.781, 6.429], [1.964, 9.177, 6.666], [7.087, 8.991, 10.889], [5.382, 7.404, 12.099], [1.657, 3.068, 8.432], [7.347, 8.009, 8.355], [2.374, 1.159, 13.754], [8.06, 6.607, 10.342], [6.373, 9.893, 6.636], [2.775, 6.973, 12.054], [1.49, 4.806, 12.125], [0.112, 9.346, 10.782], [0.985, 2.749, 5.418], [1.237, 5.369, 5.544], [7.722, 2.388, 10.718], [6.233, 7.219, 6.163], [6.572, 4.59, 6.103], [0.334, 4.105, 6.115], [9.508, 5.404, 12.127], [4.002, 3.495, 17.04], [2.414, 7.758, 22.662], [0.651, 2.825, 24.477], [4.163, 6.644, 22.949], [5.909, 5.238, 22.463], [7.497, 3.698, 20.644], [3.853, 1.18, 20.778], [7.668, 0.018, 24.414], [5.986, 10.183, 20.259], [4.159, 2.829, 24.476], [0.658, 0.016, 24.42], [4.157, 1.394, 22.951], [0.774, -0.038, 16.65], [0.663, 6.642, 22.956], [9.157, 4.858, 20.47], [7.655, 2.827, 24.473], [2.297, 3.564, 18.925], [4.366, 3.852, 20.208], [0.63, 1.186, 20.866], [6.12, 1.162, 15.793], [9.406, 3.977, 24.05], [4.052, 0.678, 17.325], [6.02, 5.083, 20.283], [2.402, -0.019, 22.466], [9.353, -0.322, 20.306], [7.509, 9.293, 16.169], [7.648, 2.313, 19.015], [2.405, 3.976, 24.051], [2.435, -0.272, 20.409], [5.907, 2.509, 22.656], [9.317, -0.177, 16.875], [4.156, 5.268, 24.417], [0.653, 1.391, 22.948], [4.17, 8.077, 24.477], [5.298, 5.041, 17.06], [0.641, 4.134, 20.699], [5.908, 3.978, 24.045], [7.663, 8.077, 24.475], [5.914, 7.761, 22.654], [4.182, 7.633, 19.048], [3.803, 6.58, 17.194], [9.406, 5.237, 22.47], [2.609, 4.887, 20.397], [1.93, 2.194, 14.893], [9.416, 9.23, 24.046], [9.417, 7.759, 22.662], [4.289, 6.359, 20.802], [9.692, 1.017, 18.716], [7.669, 9.16, 20.358], [0.668, 8.074, 24.483], [10.112, 6.535, 19.681], [3.967, 2.202, 18.834], [0.588, 2.542, 19.274], [7.659, 1.393, 22.944], [5.916, 9.226, 24.046], [7.676, 6.24, 20.841], [0.876, 7.051, 17.255], [5.911, -0.016, 22.463], [7.654, 5.27, 24.422], [7.663, 6.644, 22.95], [4.16, 0.018, 24.419], [2.404, 2.505, 22.665], [9.412, -0.016, 22.459], [2.4, 5.233, 22.467], [0.702, 3.159, 16.956], [9.744, 8.918, 18.399], [0.691, 8.992, 20.469], [4.168, 9.089, 20.552], [0.657, 5.266, 24.427], [2.415, 9.227, 24.051], [7.849, 1.133, 20.745], [9.405, 2.512, 22.657], [9.313, 1.475, 15.501], [6.184, 9.649, 13.268], [10.373, 4.023, 14.088], [2.121, 8.186, 15.103], [5.812, 5.076, 15.187], [5.785, 1.466, 19.277], [2.403, -0.075, 17.305], [6.032, 2.764, 12.919], [6.406, 3.884, 18.308], [4.852, 9.289, 15.451], [2.347, 6.654, 16.085], [2.194, 6.674, 19.555], [5.449, 4.346, 13.631], [6.056, -0.286, 16.663], [0.434, 6.691, 13.86], [2.138, 1.77, 12.276], [7.558, 0.607, 17.784], [8.632, 3.978, 16.262], [2.246, 5.085, 15.261], [9.933, 3.124, 15.63], [10.459, 8.749, 12.281], [2.432, 8.933, 18.517], [2.449, 3.496, 16.049], [0.621, 7.735, 18.866], [0.684, 8.604, 14.048], [9.871, 8.939, 15.094]]}, "run_times": ["melt and quench of 2 cells with the learned potential PET-MAD, 64 runs (170 atoms): 2,516 to 6,238 s each on 4 vCPUs (AMD EPYC, Intel Xeon).", "r²SCAN relaxation, 128 runs (170 atoms): 104 to 777 s each on 16 vCPUs (AMD EPYC, Intel Xeon).", "HSE06 single point, 4 runs (170 atoms): 717 to 987 s each on 16 vCPUs (AMD EPYC, Intel Xeon)."]}